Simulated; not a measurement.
{"formula": "C2H6AlBr3Te", "space_group": "Pbcm", "property": "band gap", "method": {"name": "HSE06, without phonons or spin–orbit coupling, but for the values that name the coupling", "program": "dft", "known_error": "In our tests on crystals of molecules or rare-gas atoms, HSE06's gap was 2 to 4.6 eV narrower than our G₀W₀'s and 3.8 narrower than one measured band gap, though 0.3 above one edge of absorption."}, "notes": ["HSE06's band edges were sought on its k-mesh, at points where the ground state's bands lie at or near their edges, and where its own levels pointed to a narrower gap. So a place that symmetry doesn't fix is usually taken from those bands, and is only rough.", "The change that spin–orbit coupling makes to the gap is from HSE06 made self-consistent with it.", "Coordinates of k are in the reciprocal axes of the conventional cell."], "structure": {"cell": {"a": 6.525, "b": 13.326, "c": 10.545}, "sites": [["Al", "4d", 0.0405, 0.0536, 0.25], ["C", "8e", 0.3461, 0.6464, 0.6046], ["H", "8e", 0.2685, 0.6434, 0.5135], ["H", "8e", 0.4311, 0.7161, 0.6161], ["H", "8e", 0.4442, 0.5813, 0.6173], ["Te", "4d", 0.1181, 0.8547, 0.25], ["Br", "4d", 0.3097, 0.5721, 0.25], ["Br", "8e", 0.1822, 0.1179, 0.0677]], "relaxed_in": "r²SCAN+rVV10", "starting_structure": "a measured one from the Crystallography Open Database"}, "values": {"band_gap_eV": 4.61, "gap_type": "indirect", "valence_top_at": "zone-boundary point k = (0.5, 0, 0)", "conduction_bottom_at": "near k = (0, 0, 0.43)", "least_direct_gap_eV": 4.73, "least_direct_gap_at": "near k = (0, 0, 0.37)", "band_gap_with_spin_orbit_eV": 4.57, "least_direct_gap_with_spin_orbit_eV": 4.69}, "ground_state": {"method": "r²SCAN+rVV10", "program": "dft", "energy_above_hull_meV_per_atom": 56, "band_gap_eV": 3.94, "band_gap_with_spin_orbit_eV": 3.91, "magnetic_order": "none"}, "run_times": {"this_property": ["HSE06 single point with band energies, 2 runs (52 atoms): 32 s (4 k-points, bands at 2 k-points) and 38 s (8 k-points, bands at 6 k-points) on 32 vCPUs (Intel Xeon).", "HSE06+SOC single point with band energies (52 atoms, 4 k-points, bands at 2 k-points): 1.8 min on 32 vCPUs (Intel Xeon).", "Together these used 94 vCPU-minutes."]}}